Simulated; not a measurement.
{"series": "The ions of ZrFClₙ, in the gas", "what_changes": "the number of Cl ligands, n", "about": "These values are gathered from the members' own records, and the series may have further members that aren't given here. A pair of members is compared in the methods that have both. The methods disagree on it if two put it in opposite orders, each by more than any stated margin, and it's otherwise too close to tell if one is within that margin. Signs are counted likewise. A percentage is null where the mean size is within the margin. Agreement between methods doesn't show that they're right.", "quantities": [{"quantity": "the vertical ionisation energy, in eV", "methods_and_checks": ["Single points in PySCF, in a triple-zeta basis with diffuse functions (quadruple zeta for CCSD(T)), on ωB97X-D3(BJ) structures, with a shared spin–orbit shift and, unless the value is vertical, zero-point energy. A member may never have been made. The check that follows covers only the members that are marked as within it. On 24 measured vertical ionisation energies of transition metals' compounds (d⁰ and d¹⁰ halides and oxides, metallocenes and two carbonyls), ωB97M-V is off by a mean of 0.22 eV (2.3%), which passes the limit of 5% that was set beforehand, as do its trends."], "members": [{"member": "ZrF", "note": "It's within the check. The methods disagree on the spin of ZrF: the quartet is lower in PBE0-D3(BJ) and r²SCAN-D4, by up to 0.18 eV. The relaxed ZrF is taken as the doublet in every method. In the reference determinant of B2GP-PLYP-D3(BJ), ZrF is a mixture of spins (⟨S²⟩ is 0.92, against 0.75 for a pure doublet), which makes B2GP-PLYP-D3(BJ) less sure.", "ωB97M-V": 6.75, "PBE0-D3(BJ)": 6.58, "r²SCAN-D4": 6.65, "B2GP-PLYP-D3(BJ)": 6.72, "CCSD(T)": 6.92}, {"member": "ZrFCl", "note": "It's within the check. The lowest state of ZrFCl⁺ at the neutral's structure differs from the neutral's by more than one electron's orbital, so a spectrum's first strong band may be another's.", "ωB97M-V": 7.29, "PBE0-D3(BJ)": 7.44, "r²SCAN-D4": 7.46, "B2GP-PLYP-D3(BJ)": 7.39, "CCSD(T)": 7.42}, {"member": "ZrFCl2", "note": "It's within the check.", "ωB97M-V": 8.13, "PBE0-D3(BJ)": 8.13, "r²SCAN-D4": 8.06, "B2GP-PLYP-D3(BJ)": 8.1, "CCSD(T)": 8.13}, {"member": "ZrFCl3", "note": "It's within the check.", "ωB97M-V": 12.05, "PBE0-D3(BJ)": 11.6, "r²SCAN-D4": 11.34, "B2GP-PLYP-D3(BJ)": 11.89, "CCSD(T)": 12.1}], "agreement": {"margin": 0.05, "all methods": {"on_each_member's_sign": {"agree": 4, "disagree": 0}, "on_each_pair's_order": {"agree": 6, "disagree": 0}}, "PBE0-D3(BJ) against ωB97M-V": {"on_each_member's_sign": {"agree": 4, "disagree": 0}, "on_each_pair's_order": {"agree": 6, "disagree": 0}, "mean_difference": -0.118, "mean_absolute_difference_as_percent_of_the_mean_size": 2.3, "mean_absolute_difference_in_changes_between_members_as_percent_of_their_mean_size": 11.8}, "r²SCAN-D4 against ωB97M-V": {"on_each_member's_sign": {"agree": 4, "disagree": 0}, "on_each_pair's_order": {"agree": 6, "disagree": 0}, "mean_difference": -0.178, "mean_absolute_difference_as_percent_of_the_mean_size": 3.1, "mean_absolute_difference_in_changes_between_members_as_percent_of_their_mean_size": 15.9}, "B2GP-PLYP-D3(BJ) against ωB97M-V": {"on_each_member's_sign": {"agree": 4, "disagree": 0}, "on_each_pair's_order": {"agree": 6, "disagree": 0}, "mean_difference": -0.03, "mean_absolute_difference_as_percent_of_the_mean_size": 0.9, "mean_absolute_difference_in_changes_between_members_as_percent_of_their_mean_size": 4.7}, "CCSD(T) against ωB97M-V": {"on_each_member's_sign": {"agree": 4, "disagree": 0}, "on_each_pair's_order": {"agree": 6, "disagree": 0}, "mean_difference": 0.0875, "mean_absolute_difference_as_percent_of_the_mean_size": 1.0, "mean_absolute_difference_in_changes_between_members_as_percent_of_their_mean_size": 3.5}}}, {"quantity": "the adiabatic ionisation energy, in eV", "methods_and_checks": ["Single points in PySCF, in a triple-zeta basis with diffuse functions (quadruple zeta for CCSD(T)), on ωB97X-D3(BJ) structures, with a shared spin–orbit shift and, unless the value is vertical, zero-point energy. A member may never have been made. Each ion has the lowest form that any start reached. Other isomers weren't searched for, and may lie lower. The check that follows covers only the members that are marked as within it. On 23 measured adiabatic ionisation energies of transition metals' compounds (small oxides, carbonyls, Cp compounds and three monofluorides), ωB97M-V is off by a mean of 0.22 eV (2.9%), which passes the limit of 5% that was set beforehand, as do its trends."], "members": [{"member": "ZrF", "note": "The methods disagree on the spin of ZrF: the quartet is lower in PBE0-D3(BJ) and r²SCAN-D4, by up to 0.18 eV. The relaxed ZrF is taken as the doublet in every method. In the reference determinant of B2GP-PLYP-D3(BJ), ZrF is a mixture of spins (⟨S²⟩ is 0.92, against 0.75 for a pure doublet), which makes B2GP-PLYP-D3(BJ) less sure.", "ωB97M-V": 6.77, "PBE0-D3(BJ)": 6.55, "r²SCAN-D4": 6.65, "B2GP-PLYP-D3(BJ)": 6.7, "CCSD(T)": 6.9}, {"member": "ZrFCl", "ωB97M-V": 7.15, "PBE0-D3(BJ)": 7.22, "r²SCAN-D4": 7.2, "B2GP-PLYP-D3(BJ)": 7.21, "CCSD(T)": 7.23}, {"member": "ZrFCl2", "ωB97M-V": 7.91, "PBE0-D3(BJ)": 7.87, "r²SCAN-D4": 7.82, "B2GP-PLYP-D3(BJ)": 7.89, "CCSD(T)": 7.93}, {"member": "ZrFCl3", "ωB97M-V": 11.35, "PBE0-D3(BJ)": 11.18, "r²SCAN-D4": 11.14, "B2GP-PLYP-D3(BJ)": 11.36, "CCSD(T)": 11.47}], "agreement": {"margin": 0.05, "all methods": {"on_each_member's_sign": {"agree": 4, "disagree": 0}, "on_each_pair's_order": {"agree": 6, "disagree": 0}}, "PBE0-D3(BJ) against ωB97M-V": {"on_each_member's_sign": {"agree": 4, "disagree": 0}, "on_each_pair's_order": {"agree": 6, "disagree": 0}, "mean_difference": -0.09, "mean_absolute_difference_as_percent_of_the_mean_size": 1.5, "mean_absolute_difference_in_changes_between_members_as_percent_of_their_mean_size": 6.9}, "r²SCAN-D4 against ωB97M-V": {"on_each_member's_sign": {"agree": 4, "disagree": 0}, "on_each_pair's_order": {"agree": 6, "disagree": 0}, "mean_difference": -0.0925, "mean_absolute_difference_as_percent_of_the_mean_size": 1.4, "mean_absolute_difference_in_changes_between_members_as_percent_of_their_mean_size": 5.6}, "B2GP-PLYP-D3(BJ) against ωB97M-V": {"on_each_member's_sign": {"agree": 4, "disagree": 0}, "on_each_pair's_order": {"agree": 6, "disagree": 0}, "mean_difference": -0.005, "mean_absolute_difference_as_percent_of_the_mean_size": 0.5, "mean_absolute_difference_in_changes_between_members_as_percent_of_their_mean_size": 2.9}, "CCSD(T) against ωB97M-V": {"on_each_member's_sign": {"agree": 4, "disagree": 0}, "on_each_pair's_order": {"agree": 6, "disagree": 0}, "mean_difference": 0.0875, "mean_absolute_difference_as_percent_of_the_mean_size": 1.1, "mean_absolute_difference_in_changes_between_members_as_percent_of_their_mean_size": 2.6}}}, {"quantity": "the adiabatic electron affinity, in eV", "methods_and_checks": ["Single points in PySCF, in a triple-zeta basis with diffuse functions (quadruple zeta for CCSD(T)), on ωB97X-D3(BJ) structures, with a shared spin–orbit shift and, unless the value is vertical, zero-point energy. A member may never have been made. Each ion has the lowest form that any start reached. Other isomers weren't searched for, and may lie lower. The check that follows covers only the members that are marked as within it. On 36 measured adiabatic electron affinities of transition metals' compounds (mostly oxides and carbonyls, with only two halides), ωB97M-V is off by a mean of 0.20 eV (9.8%), which passes the limit of 12% that was set beforehand, as do its trends."], "members": [{"member": "ZrF", "note": "The methods disagree on the spin of ZrF: the quartet is lower in PBE0-D3(BJ) and r²SCAN-D4, by up to 0.18 eV. The relaxed ZrF is taken as the doublet in every method. In the reference determinant of B2GP-PLYP-D3(BJ), ZrF is a mixture of spins (⟨S²⟩ is 0.92, against 0.75 for a pure doublet), which makes B2GP-PLYP-D3(BJ) less sure. Its own record has more doubts.", "ωB97M-V": 0.78, "PBE0-D3(BJ)": 0.99, "r²SCAN-D4": 0.85, "B2GP-PLYP-D3(BJ)": 0.71, "CCSD(T)": 0.78}, {"member": "ZrFCl", "note": "The methods disagree on the spin of ZrFCl⁻: the quartet is lower in r²SCAN-D4, by up to 0.04 eV. The relaxed ZrFCl⁻ is taken as the doublet in every method. In r²SCAN-D4 the vertical affinity is above the adiabatic one, by up to 0.11 eV in electronic energy, which a method's own lowest structures and states couldn't give. These are single points on ωB97X-D3(BJ)'s, so at least one of the two values is poor there.", "ωB97M-V": 1.35, "PBE0-D3(BJ)": 1.09, "r²SCAN-D4": 0.96, "B2GP-PLYP-D3(BJ)": 1.3, "CCSD(T)": 1.42}, {"member": "ZrFCl2", "note": "The methods disagree on the spin of ZrFCl2⁻: the triplet is lower in r²SCAN-D4, by up to 0.02 eV. The relaxed ZrFCl2⁻ is taken as the singlet in every method.", "ωB97M-V": 1.3, "PBE0-D3(BJ)": 1.12, "r²SCAN-D4": 1.05, "B2GP-PLYP-D3(BJ)": 1.25, "CCSD(T)": 1.36}, {"member": "ZrFCl3", "ωB97M-V": 1.45, "PBE0-D3(BJ)": 1.36, "r²SCAN-D4": 1.32, "B2GP-PLYP-D3(BJ)": 1.33, "CCSD(T)": 1.36}], "agreement": {"margin": 0.05, "all methods": {"on_each_member's_sign": {"agree": 4, "disagree": 0}, "on_each_pair's_order": {"agree": 3, "disagree": 2, "too_close_to_tell": 1}}, "PBE0-D3(BJ) against ωB97M-V": {"on_each_member's_sign": {"agree": 4, "disagree": 0}, "on_each_pair's_order": {"agree": 5, "disagree": 0, "too_close_to_tell": 1}, "mean_difference": -0.08, "mean_absolute_difference_as_percent_of_the_mean_size": 15.2, "mean_absolute_difference_in_changes_between_members_as_percent_of_their_mean_size": 72.8}, "r²SCAN-D4 against ωB97M-V": {"on_each_member's_sign": {"agree": 4, "disagree": 0}, "on_each_pair's_order": {"agree": 5, "disagree": 0, "too_close_to_tell": 1}, "mean_difference": -0.175, "mean_absolute_difference_as_percent_of_the_mean_size": 17.2, "mean_absolute_difference_in_changes_between_members_as_percent_of_their_mean_size": 72.8}, "B2GP-PLYP-D3(BJ) against ωB97M-V": {"on_each_member's_sign": {"agree": 4, "disagree": 0}, "on_each_pair's_order": {"agree": 4, "disagree": 0, "too_close_to_tell": 2}, "mean_difference": -0.0725, "mean_absolute_difference_as_percent_of_the_mean_size": 5.9, "mean_absolute_difference_in_changes_between_members_as_percent_of_their_mean_size": 11.2}, "CCSD(T) against ωB97M-V": {"on_each_member's_sign": {"agree": 4, "disagree": 0}, "on_each_pair's_order": {"agree": 3, "disagree": 1, "too_close_to_tell": 2}, "mean_difference": 0.01, "mean_absolute_difference_as_percent_of_the_mean_size": 4.5, "mean_absolute_difference_in_changes_between_members_as_percent_of_their_mean_size": 26.2}}}, {"quantity": "the peak of the total cross section for ionisation by electrons, in Å²", "methods_and_checks": ["The binary-encounter-Bethe (BEB) model, on PySCF's Hartree–Fock orbitals with its threshold moved to DFT's ionisation energy, or on G₀W₀'s levels from ωB97X-D3(BJ). Both have core potentials beyond Ne. On 1 measured peak cross section of a transition metal's compound, BEB on Hartree–Fock's levels is off by 0.30 Å² (2.0%), but that is too few to judge."], "members": [{"member": "ZrF", "note": "The methods disagree on the spin of ZrF: the quartet is lower in PBE0-D3(BJ) and r²SCAN-D4, by up to 0.18 eV. The relaxed ZrF is taken as the doublet in every method. In the reference determinant of B2GP-PLYP-D3(BJ), ZrF is a mixture of spins (⟨S²⟩ is 0.92, against 0.75 for a pure doublet), which makes B2GP-PLYP-D3(BJ) less sure.", "BEB on Hartree–Fock's levels": 6.51, "BEB on G₀W₀'s levels": 7.52}, {"member": "ZrFCl", "BEB on Hartree–Fock's levels": 8.99, "BEB on G₀W₀'s levels": 9.93}, {"member": "ZrFCl2", "BEB on Hartree–Fock's levels": 10.8, "BEB on G₀W₀'s levels": 12.3}, {"member": "ZrFCl3", "BEB on Hartree–Fock's levels": 12.8, "BEB on G₀W₀'s levels": 14.8}], "agreement": {"BEB on G₀W₀'s levels against BEB on Hartree–Fock's levels": {"on_each_member's_sign": {"agree": 4, "disagree": 0}, "on_each_pair's_order": {"agree": 6, "disagree": 0}, "mean_difference": 1.36, "mean_absolute_difference_as_percent_of_the_mean_size": 13.9, "mean_absolute_difference_in_changes_between_members_as_percent_of_their_mean_size": 17.7}}}, {"quantity": "the mean static electronic polarisability, in Å³", "methods_and_checks": ["ωB97M-V without its VV10 term, in PySCF, with all electrons in x2c-TZVPPall and diffuse functions. The polarisability is the electronic part alone, from the dipole in small static fields. The check that follows covers only the members that are marked as within it. On 16 measured polarisabilities (of hydrides, halides, three metallocenes and OsO4), ωB97M-V is off by a mean of 0.31 Å³ (3.6%), which passes the limit of 6% that was set beforehand, as do its trends."], "members": [{"member": "ZrF", "note": "The methods disagree on the spin of ZrF: the quartet is lower in PBE0-D3(BJ) and r²SCAN-D4, by up to 0.18 eV. The relaxed ZrF is taken as the doublet in every method. In the reference determinant of B2GP-PLYP-D3(BJ), ZrF is a mixture of spins (⟨S²⟩ is 0.92, against 0.75 for a pure doublet), which makes B2GP-PLYP-D3(BJ) less sure.", "ωB97M-V": 15.3}, {"member": "ZrFCl", "ωB97M-V": 12.8}, {"member": "ZrFCl2", "ωB97M-V": 10.5}, {"member": "ZrFCl3", "ωB97M-V": 12.0}]}]}